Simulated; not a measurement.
{"formula": "YCr2SiC", "space_group": "Cmcm", "property": "magnetic ground state among collinear orders", "method": {"name": "r²SCAN", "program": "dft", "known_error": "On metals of V to Ni other than oxides and halides in our tests, it told rightly whether a magnet has a net moment or is an antiferromagnet in 82 of 96, made strong magnets' net moments 14% too large on average, and gave moments to 13 of 22 that have no magnetic order. Its competing phases and elements may have used any of our builds. Put on one zero, their energies agreed within 0.13 meV per atom in nine of ten, but about one magnetic run in fifty ended in another state."}, "notes": ["The moments are spins alone, and a site's is that within a sphere whose radius is about 0.4 of its atom's shortest bond.", "r²SCAN puts the magnetic metals Cr, Fe and Co too low in energy beside many of their compounds, so one that has been made can seem unstable, most of all where that element is among its competing phases.", "Plain r²SCAN's moments in the antiferromagnetic metals that we tested were about right where the measured ones are large, but 1 to 2 μB too high where those are about 2 μB or less. Plain r²SCAN also gives moments, small or large, to many metals that have no magnetic order."], "caution": "Some of these results are doubtful; see the notes after them.", "structure": {"cell": {"a": 3.842, "b": 10.769, "c": 7.176}, "sites": [["Y", "4c", 0, 0.4602, 0.25], ["Cr", "8f", 0, 0.1687, 0.0642], ["Si", "4c", 0, 0.7369, 0.25], ["C", "4a", 0, 0, 0]], "relaxed_in": "r²SCAN", "starting_structure": "a calculated one, made by putting other elements into a structure from the Materials Project or the Crystallography Open Database and relaxing it with the learned potential PET-OMat"}, "values": {"magnetic_order": "antiferromagnetic", "kind_of_order_is_decided_in_this_method": true, "net_moment_μB_per_formula_unit": 0.0, "site_moments_μB": {"Cr": [1.86, -1.86], "C": [0.25, -0.25]}, "list_of_orders": [{"order": "the ground state's order (spins opposed in all of the Cr–Cr pairs at 2.67 Å, all at 2.76 Å and none at 3.75 Å)", "energy_meV_per_magnetic_atom": -246}, {"order": "spins opposed in all of the Cr–Cr pairs at 2.67 Å, all at 2.76 Å and all at 3.75 Å", "energy_meV_per_magnetic_atom": -74}, {"order": "spins opposed in none of the Cr–Cr pairs at 2.67 Å, all at 2.76 Å and all at 3.75 Å (1.4 μB on Cr)", "energy_meV_per_magnetic_atom": -71}, {"order": "spins opposed in none of the Cr–Cr pairs at 2.67 Å, half at 2.76 Å and none at 3.75 Å", "energy_meV_per_magnetic_atom": -54}, {"order": "parallel spins (1.1 μB on Cr)", "energy_meV_per_magnetic_atom": 0}]}, "ground_state": {"method": "r²SCAN", "program": "dft", "energy_above_hull_meV_per_atom": 1}, "notes_on_the_results": {"notes": ["By their coarse meshes of k-points, the list's energies can be several meV off.", "Spins are opposed in all of the Cr–Cr pairs at 2.67 Å and in all at 2.76 Å.", "This is the lowest state found from 26 collinear starts. The list's distances and energies, per Cr, are from rougher runs with fewer k-points, on one structure close to the final one. With the two compared states relaxed and with the full k-points, this state lies 227 meV per Cr below parallel spins. The list leaves out further states, from −50 up."]}}